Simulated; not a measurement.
{"material": "amorphous SiO₂/largely crystalline HfO₂ with an oxide layer of 75% Li and 25% Sc", "family": "dipole layers between amorphous silica and largely crystalline hafnia", "design": {"dopant": "Li", "codopant": "Sc", "share": 25}, "added_cations_1e14_per_cm2": {"Li": 5.44, "Sc": 1.81}, "method": "Learned potentials made this structure. NEP89 quenched the two films, and PET-MAD relaxed them, and then, with every mass set to 25 u, melted the middle of the stack at 5000 K, held it at 3200 K for 4.5 ps, cooled it to 1400 K in 9 ps and then to 100 K, and relaxed it. r²SCAN at 500 eV (PAW, Γ point, dipole correction) then relaxed it for up to 12 steps, towards 0.12 eV/Å. Atoms tagged 0 stayed where the potentials put them, and those tagged 2 moved as one body. The undoped stacks' and crystalline oxides' values were calculated beforehand in the DFT code, with the same PAW files. A threshold shift is the vacuum step of a blank, which is the same stack with a layer of HfO₂, less this stack's.", "check_against_measurements": "This method missed its check: for six elements, differences between mean shifts were 0.32 V off, where 0.25 was allowed and predicting no change gives 0.44. That supports a large change's direction, and not its size. The other quantities are unchecked. No measured shift was compared for Li. Measured with Sc alone, in other stacks: −0.05 V for a whole film of its oxide, with fixed charge taken out (Adachi et al., ECS Transactions 11(4), 157, 2007).", "limits": "There is no silicon channel, gate metal or fixed charge, and the layer was put at the interface by hand. The potentials have no explicit long-range electrostatics. PET-MAD's energies favour large dipoles more than r²SCAN's do, so it probably exaggerates differences between layers. The slab's free faces can set its gap. The melt's height is fixed by an assumed volume for each oxide, which the added thickness mostly repeats.", "note": "This is one small glass. Its step scatters from glass to glass by 0.6 to 1.2 V, depending on the layer, so only the mean of many is a prediction. A state's shares are as the DFT code divides it among the atoms, and another division would give other shares.", "zero_of_the_shifts": "The blank only adds HfO₂ to HfO₂, which should shift nothing, yet its vacuum step lies 0.26 ± 0.05 V from that of the stack with no layer, for an unknown cause. So the zero of these shifts is unsure by about that much, and those from the blank were mostly more negative than the measured ones.", "threshold_shift_of_all_cells_V": {"mean": -0.676, "standard_error": 0.066, "cells": 127, "mean_from_the_stack_with_no_layer": -0.414}, "r2SCAN": {"vacuum_step_hafnia_less_silica_eV": -0.837, "slab_gap_eV": 4.316, "highest_filled_state_shares": {"O": 0.96, "Si": 0.0, "Hf": 0.04, "Li": 0.0, "Sc": 0.0}, "lowest_empty_state_shares": {"O": 0.39, "Si": 0.0, "Hf": 0.6, "Li": 0.01, "Sc": 0.0}, "threshold_shift_V": -0.755, "largest_force_left_eV_per_angstrom": 0.079, "dopants": {"Li": {"effective_coordination_number": 3.17, "oxygen_bond_angstrom": 1.99, "share_of_its_oxygens_on_Si": 0.63, "share_of_its_oxygens_on_Hf": 0.47}, "Sc": {"effective_coordination_number": 3.97, "oxygen_bond_angstrom": 2.01, "share_of_its_oxygens_on_Si": 0.62, "share_of_its_oxygens_on_Hf": 0.25}}, "Si_O_Si_bridges": 40, "oxygens_on_one_Si": 16, "O_O_bonds": 0}, "structure_from_the_learned_potentials": {"cell_angstrom": [10.5, 10.5, 28.0], "elements": "O O O Si O O Si O O Si Si Si O O Si Si O Si O Si O Si Si Si O O Si O Si O O O Si Si O O Si O O Si O O Si O O O O O O O O O O Si O Si Si O O Si O O O O O O O O Si O O O O O O O Hf Hf Hf Hf Hf Hf O Hf O Hf O O O O Hf O Hf O O O Hf O O Hf O O O O O O Hf Hf O O O O Hf Hf O O O O O O O O O O Hf O O O O O Hf Hf Hf Hf O Hf O Hf O O O O O Hf Li O Li O Li Li Sc O O O Li O Li Sc", "tags": "10010000100000111011110111110010001010000100001011110011000110000111010121122221211111121222112222112211111121212121211121222121221122221212122111111111111111", "positions_angstrom": [[0.482, 10.453, 13.502], [1.394, 6.51, 7.584], [8.62, 4.161, 5.327], [0.489, 6.863, 11.317], [8.257, 10.079, 8.866], [5.277, 7.773, 5.798], [3.845, 8.242, 6.366], [9.301, 0.424, 6.765], [4.741, 8.9, 10.053], [4.896, 7.31, 9.077], [1.675, 0.043, 8.952], [8.517, 4.153, 8.455], [9.757, 8.275, 7.498], [2.667, 0.768, 7.915], [8.054, 9.905, 10.486], [6.96, 2.163, 11.129], [8.341, 2.76, 11.616], [6.628, 7.547, 6.652], [4.787, 6.066, 9.982], [4.04, 10.321, 10.608], [4.44, 1.4, 10.134], [0.763, 5.161, 14.754], [4.367, 3.67, 6.369], [4.182, 3.937, 15.623], [9.477, 10.347, 11.193], [8.403, 0.437, 16.218], [4.454, 3.244, 12.772], [0.134, 8.195, 12.164], [2.022, 5.938, 6.201], [6.277, 7.185, 8.219], [7.704, 8.406, 10.907], [3.202, 4.806, 6.235], [3.911, 0.792, 6.905], [8.727, 9.536, 7.416], [6.468, 2.847, 9.659], [3.847, 7.892, 7.97], [9.98, 9.627, 12.545], [3.892, 2.138, 5.947], [4.679, 3.568, 7.959], [0.535, 7.675, 8.304], [0.061, 2.708, 6.495], [5.822, 2.834, 12.068], [7.195, 4.681, 5.997], [7.486, 8.92, 6.584], [1.434, 8.998, 8.548], [0.747, 5.16, 5.485], [10.18, 5.62, 11.879], [3.81, 9.864, 6.124], [0.0, 7.132, 9.746], [6.963, 0.548, 10.954], [6.294, 8.13, 13.945], [3.473, 4.294, 12.034], [7.202, 4.192, 7.535], [10.064, 4.243, 6.146], [2.032, 5.534, 13.854], [2.983, 5.791, 12.528], [5.148, 2.332, 8.887], [7.341, 6.294, 5.936], [0.371, 0.977, 8.751], [4.24, 0.48, 13.64], [2.406, 10.421, 10.384], [2.702, 7.331, 5.612], [9.688, 4.899, 7.598], [8.979, 2.593, 8.571], [5.714, 4.137, 5.519], [2.082, 6.552, 11.404], [4.253, 6.648, 12.971], [8.161, 5.022, 9.778], [9.943, 1.676, 7.62], [4.965, 3.967, 14.175], [5.21, 1.019, 7.901], [4.207, 10.077, 12.239], [10.003, 0.907, 22.673], [5.793, 0.496, 14.1], [6.9, 6.255, 16.247], [1.254, 3.3, 20.657], [3.006, 4.718, 21.139], [1.253, 2.055, 22.245], [8.259, 7.3, 22.248], [5.438, 5.794, 17.476], [6.506, 4.719, 21.138], [8.278, 3.699, 18.56], [2.851, 9.714, 18.939], [2.49, 1.031, 16.512], [5.032, 7.462, 18.231], [10.084, 10.031, 15.357], [6.88, 2.072, 18.547], [8.265, 8.549, 20.666], [9.428, 2.09, 18.139], [1.255, 5.828, 20.858], [10.006, 9.964, 21.151], [1.257, 8.549, 20.665], [1.448, 5.397, 18.357], [9.914, 9.956, 18.964], [10.009, 8.596, 22.628], [3.005, 8.598, 22.621], [8.255, 2.053, 22.243], [3.003, 3.35, 22.614], [8.854, 4.379, 16.772], [8.999, 6.595, 16.422], [10.004, 3.349, 22.619], [4.754, 0.579, 20.855], [0.514, 1.351, 15.578], [1.147, 4.89, 16.409], [10.284, 7.032, 17.891], [7.244, 5.757, 12.924], [8.248, 0.409, 18.237], [4.972, 2.704, 18.622], [4.757, 5.832, 20.85], [5.219, 3.615, 16.869], [6.502, 3.349, 22.609], [3.193, 4.506, 18.931], [3.003, 9.966, 21.147], [6.893, 9.622, 15.046], [3.01, 6.155, 22.667], [5.669, 9.533, 16.548], [8.257, 0.576, 20.859], [10.1, 4.581, 19.064], [8.722, 8.504, 16.045], [4.142, 5.559, 15.906], [3.004, 0.909, 22.67], [2.292, 7.102, 18.311], [1.252, 0.577, 20.86], [4.752, 3.306, 20.655], [6.504, 9.967, 21.147], [1.504, 2.402, 17.695], [6.506, 6.156, 22.666], [6.596, 9.993, 19.048], [8.26, 3.3, 20.657], [8.257, 5.829, 20.855], [0.028, 3.039, 16.509], [4.831, 9.374, 18.328], [4.753, 2.055, 22.239], [4.758, 7.302, 22.245], [10.005, 6.154, 22.671], [10.006, 4.715, 21.143], [3.62, 1.911, 13.104], [1.256, 7.301, 22.249], [4.125, 1.14, 17.811], [6.508, 8.598, 22.619], [3.034, 2.84, 15.619], [4.756, 8.554, 20.663], [6.502, 0.909, 22.667], [1.078, 8.651, 18.445], [8.286, 7.028, 9.758], [8.771, 9.443, 13.67], [7.748, 7.727, 12.704], [0.163, 3.682, 14.489], [0.794, 1.988, 19.299], [5.007, 8.219, 12.165], [5.83, 6.221, 14.172], [1.147, 9.647, 16.663], [10.147, 6.328, 14.847], [6.441, 4.654, 18.938], [6.122, 4.894, 9.507], [3.279, 0.117, 14.888], [1.003, 1.904, 13.735], [8.481, 4.709, 11.85]]}, "structure_after_r2SCAN": {"cell_angstrom": [10.5, 10.5, 28.0], "elements": "O O O Si O O Si O O Si Si Si O O Si Si O Si O Si O Si Si Si O O Si O Si O O O Si Si O O Si O O Si O O Si O O O O O O O O O O Si O Si Si O O Si O O O O O O O O Si O O O O O O O Hf Hf Hf Hf Hf Hf O Hf O Hf O O O O Hf O Hf O O O Hf O O Hf O O O O O O Hf Hf O O O O Hf Hf O O O O O O O O O O Hf O O O O O Hf Hf Hf Hf O Hf O Hf O O O O O Hf Li O Li O Li Li Sc O O O Li O Li Sc", "tags": "10010000100000111011110111110010001010000100001011110011000110000111010121122221211111121222112222112211111121212121211121222121221122221212122111111111111111", "positions_angstrom": [[0.637, 10.46, 13.365], [1.394, 6.51, 7.584], [8.62, 4.161, 5.327], [0.591, 6.836, 11.263], [8.257, 10.079, 8.866], [5.277, 7.773, 5.798], [3.845, 8.242, 6.366], [9.301, 0.424, 6.765], [4.766, 8.901, 10.026], [4.896, 7.31, 9.077], [1.675, 0.043, 8.952], [8.517, 4.153, 8.455], [9.757, 8.275, 7.498], [2.667, 0.768, 7.915], [8.103, 9.884, 10.475], [7.06, 2.155, 11.07], [8.465, 2.722, 11.526], [6.628, 7.547, 6.652], [4.795, 6.058, 9.97], [4.062, 10.318, 10.585], [4.451, 1.41, 10.133], [0.91, 5.207, 14.576], [4.367, 3.67, 6.369], [4.316, 3.99, 15.514], [9.578, 10.293, 11.088], [8.564, 0.485, 16.071], [4.574, 3.286, 12.676], [0.233, 8.157, 12.126], [2.022, 5.938, 6.201], [6.277, 7.185, 8.219], [7.736, 8.394, 10.899], [3.202, 4.806, 6.235], [3.911, 0.792, 6.905], [8.727, 9.536, 7.416], [6.508, 2.81, 9.611], [3.847, 7.892, 7.97], [10.113, 9.617, 12.446], [3.892, 2.138, 5.947], [4.679, 3.568, 7.959], [0.535, 7.675, 8.304], [0.061, 2.708, 6.495], [5.964, 2.883, 12.014], [7.195, 4.681, 5.997], [7.486, 8.92, 6.584], [1.434, 8.998, 8.548], [0.747, 5.16, 5.485], [10.326, 5.563, 11.821], [3.81, 9.864, 6.124], [0.009, 7.113, 9.732], [7.034, 0.537, 10.96], [6.434, 8.177, 13.837], [3.609, 4.317, 11.899], [7.202, 4.192, 7.535], [10.064, 4.243, 6.146], [2.192, 5.579, 13.699], [3.143, 5.832, 12.37], [5.148, 2.332, 8.887], [7.341, 6.294, 5.936], [0.371, 0.977, 8.751], [4.37, 0.529, 13.565], [2.427, 10.416, 10.375], [2.702, 7.331, 5.612], [9.688, 4.899, 7.598], [8.979, 2.593, 8.571], [5.714, 4.137, 5.519], [2.193, 6.573, 11.268], [4.411, 6.681, 12.832], [8.178, 5.009, 9.79], [9.943, 1.676, 7.62], [5.075, 4.039, 14.058], [5.21, 1.019, 7.901], [4.28, 10.088, 12.202], [10.205, 1.009, 22.502], [5.932, 0.565, 13.98], [7.028, 6.298, 16.131], [1.456, 3.402, 20.486], [3.209, 4.819, 20.967], [1.456, 2.156, 22.073], [8.462, 7.401, 22.077], [5.556, 5.854, 17.364], [6.708, 4.82, 20.966], [8.461, 3.768, 18.391], [3.021, 9.804, 18.743], [2.648, 1.067, 16.439], [5.232, 7.534, 18.12], [10.253, 10.069, 15.23], [7.07, 2.147, 18.396], [8.467, 8.65, 20.494], [9.599, 2.161, 17.96], [1.458, 5.93, 20.686], [10.209, 10.065, 20.98], [1.46, 8.651, 20.493], [1.645, 5.446, 18.164], [10.111, 10.044, 18.802], [10.212, 8.697, 22.456], [3.207, 8.699, 22.45], [8.457, 2.154, 22.072], [3.206, 3.452, 22.442], [9.034, 4.442, 16.603], [9.147, 6.644, 16.276], [10.206, 3.45, 22.447], [4.957, 0.681, 20.683], [0.673, 1.39, 15.441], [1.327, 4.938, 16.218], [10.475, 7.082, 17.713], [7.428, 5.77, 12.907], [8.428, 0.479, 18.081], [5.168, 2.78, 18.466], [4.959, 5.934, 20.678], [5.406, 3.668, 16.706], [6.705, 3.45, 22.437], [3.426, 4.58, 18.733], [3.206, 10.067, 20.976], [7.055, 9.688, 14.904], [3.212, 6.256, 22.495], [5.842, 9.576, 16.404], [8.46, 0.677, 20.687], [10.299, 4.648, 18.889], [8.883, 8.553, 15.906], [4.251, 5.61, 15.805], [3.207, 1.011, 22.498], [2.483, 7.154, 18.167], [1.455, 0.679, 20.688], [4.955, 3.407, 20.483], [6.707, 10.068, 20.975], [1.666, 2.494, 17.555], [6.709, 6.257, 22.494], [6.786, 10.069, 18.887], [8.463, 3.402, 20.485], [8.46, 5.93, 20.683], [0.197, 3.091, 16.344], [5.02, 9.438, 18.178], [4.956, 2.157, 22.067], [4.96, 7.403, 22.073], [10.208, 6.255, 22.499], [10.209, 4.817, 20.971], [3.747, 1.952, 13.012], [1.459, 7.402, 22.078], [4.312, 1.222, 17.677], [6.71, 8.699, 22.447], [3.188, 2.876, 15.516], [4.958, 8.656, 20.491], [6.705, 1.01, 22.496], [1.26, 8.696, 18.285], [8.296, 7.0, 9.768], [8.899, 9.495, 13.56], [7.907, 7.713, 12.676], [0.307, 3.725, 14.314], [0.943, 2.083, 19.153], [5.193, 8.283, 12.113], [5.962, 6.267, 14.092], [1.316, 9.685, 16.515], [10.294, 6.372, 14.7], [6.635, 4.735, 18.774], [6.14, 4.899, 9.516], [3.43, 0.158, 14.819], [1.126, 1.909, 13.594], [8.614, 4.662, 11.852]]}, "run_times": ["melt and quench of 2 cells with the learned potential PET-MAD, 64 runs (158 atoms): 2,094 to 6,253 s each on 4 vCPUs (AMD EPYC, Intel Xeon).", "r²SCAN relaxation, 127 runs (158 atoms): 86 to 1,004 s each on 16 vCPUs (AMD EPYC, Intel Xeon).", "HSE06 single point, 4 runs (158 atoms): 359 to 595 s each on 16 vCPUs (AMD EPYC, Intel Xeon)."]}